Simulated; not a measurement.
{"formula": "C16H22N8O", "space_group": "C2", "property": "band gap", "method": {"name": "HSE06, without phonons or spin–orbit coupling, but for the values that name the coupling", "program": "dft", "known_error": "In our tests on crystals of molecules or rare-gas atoms, HSE06's gap was 2 to 4.6 eV narrower than our G₀W₀'s and 3.8 narrower than one measured band gap, though 0.3 above one edge of absorption."}, "notes": ["HSE06's band edges were sought on its k-mesh, at points where the ground state's bands lie at or near their edges, and where its own levels pointed to a narrower gap. So a place that symmetry doesn't fix is usually taken from those bands, and is only rough.", "Coordinates of k are in the reciprocal axes of the conventional cell."], "structure": {"cell": {"a": 16.031, "b": 7.576, "c": 7.992, "beta": 118.37}, "sites": [["C", "4c", 0.0947, 0, 0.7516], ["C", "4c", 0.1253, 0.7228, 0.2393], ["C", "4c", 0.1561, 0.5115, 0.8335], ["C", "4c", 0.1705, 0.6738, 0.4439], ["C", "4c", 0.176, 0.0305, 0.946], ["C", "4c", 0.2322, 0.4858, 0.0151], ["C", "4c", 0.2279, 0.1211, 0.2525], ["C", "4c", 0.2336, 0.1858, 0.4208], ["H", "4c", 0.0131, 0.5235, 0.65], ["H", "4c", 0.0441, 0.4212, 0.8664], ["H", "4c", 0.0551, 0.2114, 0.0348], ["H", "4c", 0.0426, 0.1059, 0.7131], ["H", "4c", 0.0589, 0.8759, 0.7483], ["H", "4c", 0.0795, 0.6167, 0.1509], ["H", "4c", 0.082, 0.8416, 0.2107], ["H", "4c", 0.1186, 0.99, 0.6449], ["H", "4c", 0.1789, 0.7489, 0.1955], ["H", "4c", 0.1757, 0.2346, 0.4407], ["H", "4c", 0.2184, 0.4355, 0.1261], ["O", "2a", 0, 0.292, 0], ["N", "4c", 0.0653, 0.4793, 0.7775], ["N", "4c", 0.1171, 0.6082, 0.5176], ["N", "4c", 0.1556, 0.0989, 0.0766], ["N", "4c", 0.1798, 0.5771, 0.7025]], "relaxed_in": "r²SCAN+rVV10", "starting_structure": "a measured one from the Crystallography Open Database"}, "values": {"band_gap_eV": 4.08, "gap_type": "indirect", "valence_top_at": "zone-boundary point k = (1, 0, 0)", "conduction_bottom_at": "Γ", "least_direct_gap_eV": 4.16, "least_direct_gap_at": "near k = (0.19, 0, −0.06)", "band_gap_with_spin_orbit_eV": 4.08}, "ground_state": {"method": "r²SCAN+rVV10", "program": "dft", "energy_above_hull_meV_per_atom": 156, "band_gap_eV": 3.36, "magnetic_order": "none"}, "notes_on_the_results": {"notes": ["Spin–orbit coupling doesn't change the gap in r²SCAN on this structure, and so is taken not to change HSE06's.", "The remaining notes are on the crystal's structure and ground state.", "Its volume ends 6% smaller than in the measured structure from which it began. The calculation leaves out thermal and zero-point expansion."]}, "run_times": {"this_property": ["HSE06 single point with band energies (47 atoms, 16 k-points, bands at 4 k-points): 30 s on 16 vCPUs (AMD EPYC).", "r²SCAN single point, 2 runs (47 atoms): 7 s (3×3×3 k-mesh) and 21 s (96 k-points) on 16 vCPUs (AMD EPYC).", "r²SCAN single point with band energies, 3 runs (47 atoms, 3×3×3 k-mesh): from 8 s (bands at 11 k-points) to 14 s (bands at 42 k-points) on 16 vCPUs (AMD EPYC), summing to 30 s.", "r²SCAN+SOC single point with band energies (47 atoms, 3×3×3 k-mesh, with a search for the band edges over many further k-points): 78 s on 16 vCPUs (AMD EPYC).", "Together these used 44 vCPU-minutes.", "Of these, the runs added for a study of the band edges with spin–orbit coupling (methods run: r²SCAN, r²SCAN+SOC) used 36 vCPU-minutes.", "A calculation may also rest on runs that weren't added for it."]}}